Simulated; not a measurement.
{"material": "amorphous SiO₂/largely crystalline HfO₂ with an oxide layer of 75% Li and 25% Sc", "family": "dipole layers between amorphous silica and largely crystalline hafnia", "design": {"dopant": "Li", "codopant": "Sc", "share": 25}, "added_cations_1e14_per_cm2": {"Li": 5.44, "Sc": 1.81}, "method": "Learned potentials made this structure. NEP89 quenched the two films, and PET-MAD relaxed them, and then, with every mass set to 25 u, melted the middle of the stack at 5000 K, held it at 3200 K for 4.5 ps, cooled it to 1400 K in 9 ps and then to 100 K, and relaxed it. r²SCAN at 500 eV (PAW, Γ point, dipole correction) then relaxed it for up to 12 steps, towards 0.12 eV/Å. Atoms tagged 0 stayed where the potentials put them, and those tagged 2 moved as one body. The undoped stacks' and crystalline oxides' values were calculated beforehand in the DFT code, with the same PAW files. A threshold shift is the vacuum step of a blank, which is the same stack with a layer of HfO₂, less this stack's.", "check_against_measurements": "This method missed its check: for six elements, differences between mean shifts were 0.32 V off, where 0.25 was allowed and predicting no change gives 0.44. That supports a large change's direction, and not its size. The other quantities are unchecked. No measured shift was compared for Li. Measured with Sc alone, in other stacks: −0.05 V for a whole film of its oxide, with fixed charge taken out (Adachi et al., ECS Transactions 11(4), 157, 2007).", "limits": "There is no silicon channel, gate metal or fixed charge, and the layer was put at the interface by hand. The potentials have no explicit long-range electrostatics. PET-MAD's energies favour large dipoles more than r²SCAN's do, so it probably exaggerates differences between layers. The slab's free faces can set its gap. The melt's height is fixed by an assumed volume for each oxide, which the added thickness mostly repeats.", "note": "This is one small glass. Its step scatters from glass to glass by 0.6 to 1.2 V, depending on the layer, so only the mean of many is a prediction. A state's shares are as the DFT code divides it among the atoms, and another division would give other shares.", "zero_of_the_shifts": "The blank only adds HfO₂ to HfO₂, which should shift nothing, yet its vacuum step lies 0.26 ± 0.05 V from that of the stack with no layer, for an unknown cause. So the zero of these shifts is unsure by about that much, and those from the blank were mostly more negative than the measured ones.", "threshold_shift_of_all_cells_V": {"mean": -0.676, "standard_error": 0.066, "cells": 127, "mean_from_the_stack_with_no_layer": -0.414}, "r2SCAN": {"vacuum_step_hafnia_less_silica_eV": -1.788, "slab_gap_eV": 4.0, "highest_filled_state_shares": {"O": 0.96, "Si": 0.0, "Hf": 0.03, "Li": 0.01, "Sc": 0.0}, "lowest_empty_state_shares": {"O": 0.38, "Si": 0.0, "Hf": 0.62, "Li": 0.0, "Sc": 0.0}, "threshold_shift_V": 0.698, "largest_force_left_eV_per_angstrom": 0.115, "dopants": {"Li": {"effective_coordination_number": 3.35, "oxygen_bond_angstrom": 1.999, "share_of_its_oxygens_on_Si": 0.67, "share_of_its_oxygens_on_Hf": 0.5}, "Sc": {"effective_coordination_number": 4.52, "oxygen_bond_angstrom": 2.076, "share_of_its_oxygens_on_Si": 0.67, "share_of_its_oxygens_on_Hf": 0.56}}, "Si_O_Si_bridges": 43, "oxygens_on_one_Si": 11, "O_O_bonds": 0}, "structure_from_the_learned_potentials": {"cell_angstrom": [10.5, 10.5, 28.0], "elements": "O O O Si O O Si Si O O O O O O Si O O Si Si O O O Si O O Si Si Si Si O O O Si Si O O O O O O O O O Si O Si O O O O O O Si Si Si O Si O Si O Si O O Si O Si Si O O O O O O O Hf Hf O O O Hf O O O Hf O Hf Hf O O O O Hf O Hf O O Hf O Hf O Hf O O Hf O Hf O O O O O O Hf O O O O Hf Hf Hf O O O O O Hf O Hf O O O Hf Hf Hf O O Hf O Hf O O O O O O O Li Li Sc O O Li Sc O Li Li O Li", "tags": "01010100010011000111100111110000001010000111001100110011100000001111001121211112211112222111111121111222212212222111221122211112121121122122112111111111111111", "positions_angstrom": [[1.491, 1.993, 8.924], [2.775, 3.914, 10.661], [9.067, 2.102, 5.418], [6.126, 9.229, 10.97], [9.126, 8.83, 7.576], [3.175, 6.027, 12.379], [10.117, 4.784, 8.3], [3.852, 3.66, 6.587], [1.049, 8.034, 7.642], [7.078, 10.429, 10.175], [8.272, 7.332, 5.575], [5.706, 0.946, 8.145], [7.654, 2.34, 9.555], [0.399, 10.163, 8.871], [5.2, 6.271, 7.202], [8.322, 10.027, 5.38], [3.523, 3.583, 8.147], [0.814, 0.849, 9.824], [2.661, 4.454, 12.19], [7.319, 1.778, 13.74], [9.948, 8.992, 12.626], [2.605, 4.09, 5.675], [10.39, 8.672, 8.578], [3.849, 1.699, 10.017], [9.216, 3.666, 14.285], [8.984, 2.857, 10.309], [2.176, 8.285, 14.344], [8.679, 2.498, 13.293], [1.323, 4.971, 6.049], [8.034, 4.657, 5.772], [4.728, 7.453, 6.196], [4.507, 6.543, 8.649], [7.152, 0.854, 8.896], [3.943, 8.838, 6.492], [3.196, 7.848, 10.449], [4.949, 4.838, 6.497], [9.801, 4.275, 9.836], [9.481, 3.463, 7.596], [6.614, 1.457, 5.699], [8.233, 0.871, 7.677], [0.058, 4.29, 5.31], [7.571, 8.748, 11.73], [1.897, 0.245, 10.921], [4.224, 7.992, 9.23], [1.112, 4.947, 7.677], [1.286, 8.006, 6.03], [10.017, 1.586, 10.46], [3.469, 3.889, 13.554], [4.82, 10.1, 6.065], [6.773, 6.34, 7.463], [9.996, 1.501, 13.241], [9.857, 8.099, 10.021], [9.26, 3.594, 5.979], [5.319, 1.043, 6.555], [2.87, 2.834, 9.409], [5.283, 7.817, 12.101], [3.515, 0.683, 11.234], [9.29, 6.03, 7.66], [9.034, 8.709, 5.951], [0.013, 8.662, 5.302], [8.076, 6.075, 6.579], [2.578, 8.879, 5.641], [1.52, 6.485, 5.552], [8.101, 0.973, 6.054], [5.709, 8.467, 9.602], [3.684, 7.562, 11.971], [9.127, 8.052, 11.518], [8.88, 6.587, 12.033], [3.565, 8.89, 8.071], [4.25, 2.17, 6.159], [4.769, 10.173, 11.333], [3.26, 1.42, 12.628], [6.911, 5.408, 21.992], [3.341, 9.692, 17.034], [4.199, 5.645, 22.092], [4.444, 8.851, 18.409], [5.234, 3.7, 18.665], [2.214, 1.863, 15.317], [7.817, 1.763, 16.79], [4.316, 1.742, 22.131], [8.223, 0.293, 22.134], [2.824, 1.794, 17.866], [7.99, 3.882, 19.074], [7.062, 7.353, 16.525], [10.231, 4.06, 17.737], [6.981, 7.335, 21.305], [1.417, 3.601, 20.523], [5.278, 7.358, 22.525], [10.497, 3.525, 22.111], [8.436, 7.706, 17.839], [3.405, 7.534, 15.094], [1.626, 3.407, 17.111], [10.36, 9.251, 16.629], [1.545, 0.16, 16.703], [8.351, 1.243, 19.715], [1.523, 9.725, 14.765], [9.574, 9.116, 21.927], [7.759, 5.449, 16.868], [4.033, 5.519, 18.344], [0.284, 7.093, 18.842], [9.082, 2.332, 18.14], [8.04, 8.093, 22.698], [8.326, 6.218, 20.161], [9.189, 5.145, 21.686], [5.706, 1.992, 20.698], [4.799, 1.908, 17.967], [2.73, 2.152, 21.05], [4.91, 5.432, 20.277], [0.987, 10.207, 18.686], [2.345, 5.058, 21.529], [2.994, 0.034, 22.291], [8.498, 9.049, 20.216], [6.401, 3.914, 20.544], [8.142, 7.381, 14.832], [3.389, 9.674, 19.988], [2.296, 4.335, 18.841], [10.272, 6.805, 22.171], [4.189, 8.972, 21.761], [3.987, 1.932, 14.402], [9.718, 8.558, 14.717], [4.646, 3.692, 22.606], [5.507, 0.053, 22.252], [8.034, 3.332, 21.59], [6.236, 9.232, 16.364], [5.606, 0.22, 18.707], [9.073, 5.608, 18.386], [1.13, 4.403, 15.449], [9.401, 1.837, 21.468], [5.056, 0.259, 14.419], [0.222, 0.387, 22.079], [8.57, 3.271, 11.832], [6.846, 0.541, 15.411], [6.843, 0.152, 20.626], [9.983, 8.809, 18.586], [3.38, 4.791, 16.551], [2.892, 7.385, 21.987], [1.703, 0.256, 20.558], [5.22, 2.138, 16.077], [1.309, 6.863, 20.78], [5.814, 8.806, 20.358], [0.297, 1.972, 19.909], [0.025, 5.103, 20.176], [0.851, 8.832, 20.894], [3.161, 7.184, 19.091], [0.959, 7.205, 14.487], [2.712, 8.56, 12.824], [7.14, 7.132, 12.807], [8.575, 10.439, 12.84], [0.672, 2.994, 14.11], [8.432, 10.058, 14.712], [0.262, 1.759, 16.98], [0.913, 10.394, 12.713], [2.625, 5.585, 14.88], [5.32, 7.018, 17.666], [9.744, 5.016, 12.253], [8.106, 4.065, 15.702], [1.111, 4.292, 12.631], [4.526, 9.206, 15.419]]}, "structure_after_r2SCAN": {"cell_angstrom": [10.5, 10.5, 28.0], "elements": "O O O Si O O Si Si O O O O O O Si O O Si Si O O O Si O O Si Si Si Si O O O Si Si O O O O O O O O O Si O Si O O O O O O Si Si Si O Si O Si O Si O O Si O Si Si O O O O O O O Hf Hf O O O Hf O O O Hf O Hf Hf O O O O Hf O Hf O O Hf O Hf O Hf O O Hf O Hf O O O O O O Hf O O O O Hf Hf Hf O O O O O Hf O Hf O O O Hf Hf Hf O O Hf O Hf O O O O O O O Li Li Sc O O Li Sc O Li Li O Li", "tags": "01010100010011000111100111110000001010000111001100110011100000001111001121211112211112222111111121111222212212222111221122211112121121122122112111111111111111", "positions_angstrom": [[1.491, 1.993, 8.924], [2.805, 3.941, 10.635], [9.067, 2.102, 5.418], [6.124, 9.232, 10.968], [9.126, 8.83, 7.576], [3.174, 6.075, 12.366], [10.117, 4.784, 8.3], [3.852, 3.66, 6.587], [1.049, 8.034, 7.642], [7.08, 10.426, 10.17], [8.272, 7.332, 5.575], [5.706, 0.946, 8.145], [7.642, 2.346, 9.554], [0.404, 10.163, 8.867], [5.2, 6.271, 7.202], [8.322, 10.027, 5.38], [3.523, 3.583, 8.147], [0.81, 0.851, 9.818], [2.685, 4.498, 12.154], [7.34, 1.843, 13.734], [9.948, 9.038, 12.612], [2.605, 4.09, 5.675], [10.39, 8.672, 8.578], [3.848, 1.702, 10.009], [9.265, 3.709, 14.256], [8.982, 2.858, 10.293], [2.195, 8.366, 14.322], [8.711, 2.541, 13.279], [1.323, 4.971, 6.049], [8.034, 4.657, 5.772], [4.728, 7.453, 6.196], [4.507, 6.543, 8.649], [7.152, 0.854, 8.896], [3.943, 8.838, 6.492], [3.199, 7.874, 10.435], [4.949, 4.838, 6.497], [9.804, 4.278, 9.833], [9.481, 3.463, 7.596], [6.614, 1.457, 5.699], [8.233, 0.871, 7.677], [0.058, 4.29, 5.31], [7.575, 8.755, 11.721], [1.893, 0.263, 10.921], [4.232, 7.996, 9.22], [1.112, 4.947, 7.677], [1.286, 8.006, 6.03], [10.007, 1.582, 10.444], [3.501, 3.935, 13.51], [4.82, 10.1, 6.065], [6.773, 6.34, 7.463], [10.016, 1.534, 13.225], [9.862, 8.106, 10.021], [9.26, 3.594, 5.979], [5.319, 1.043, 6.555], [2.87, 2.836, 9.403], [5.284, 7.848, 12.085], [3.515, 0.694, 11.231], [9.29, 6.03, 7.66], [9.034, 8.709, 5.951], [0.013, 8.662, 5.302], [8.076, 6.075, 6.579], [2.578, 8.879, 5.641], [1.52, 6.485, 5.552], [8.101, 0.973, 6.054], [5.714, 8.475, 9.594], [3.686, 7.604, 11.955], [9.134, 8.077, 11.514], [8.908, 6.612, 12.042], [3.565, 8.89, 8.071], [4.25, 2.17, 6.159], [4.778, 10.195, 11.329], [3.264, 1.442, 12.621], [6.948, 5.522, 21.937], [3.376, 9.796, 16.994], [4.236, 5.759, 22.037], [4.494, 8.956, 18.353], [5.276, 3.819, 18.614], [2.271, 1.936, 15.295], [7.859, 1.845, 16.767], [4.353, 1.856, 22.077], [8.26, 0.407, 22.079], [2.86, 1.901, 17.856], [8.056, 3.987, 19.032], [7.081, 7.418, 16.509], [10.28, 4.174, 17.671], [7.018, 7.449, 21.251], [1.454, 3.715, 20.468], [5.315, 7.472, 22.47], [10.534, 3.639, 22.056], [8.477, 7.808, 17.783], [3.433, 7.614, 15.057], [1.67, 3.512, 17.061], [10.414, 9.324, 16.577], [1.582, 0.251, 16.656], [8.39, 1.35, 19.661], [1.579, 9.822, 14.717], [9.611, 9.229, 21.872], [7.789, 5.535, 16.828], [4.058, 5.621, 18.303], [0.322, 7.206, 18.788], [9.143, 2.431, 18.093], [8.077, 8.207, 22.644], [8.363, 6.332, 20.106], [9.226, 5.258, 21.631], [5.743, 2.105, 20.644], [4.83, 2.02, 17.942], [2.767, 2.265, 20.995], [4.946, 5.546, 20.222], [1.013, 10.318, 18.638], [2.382, 5.171, 21.474], [3.031, 0.148, 22.236], [8.535, 9.162, 20.162], [6.438, 4.027, 20.489], [8.137, 7.449, 14.797], [3.424, 9.786, 19.931], [2.325, 4.451, 18.79], [10.31, 6.918, 22.117], [4.226, 9.086, 21.706], [4.036, 1.992, 14.367], [9.717, 8.603, 14.69], [4.684, 3.806, 22.552], [5.544, 0.166, 22.197], [8.071, 3.446, 21.535], [6.249, 9.311, 16.368], [5.643, 0.335, 18.662], [9.127, 5.711, 18.344], [1.18, 4.461, 15.372], [9.438, 1.951, 21.414], [5.1, 0.323, 14.392], [0.258, 0.501, 22.024], [8.581, 3.288, 11.813], [6.876, 0.607, 15.406], [6.88, 0.266, 20.571], [10.019, 8.916, 18.532], [3.418, 4.89, 16.499], [2.929, 7.499, 21.932], [1.74, 0.369, 20.503], [5.249, 2.218, 16.052], [1.346, 6.976, 20.725], [5.851, 8.92, 20.304], [0.328, 2.096, 19.85], [0.056, 5.214, 20.118], [0.888, 8.945, 20.84], [3.188, 7.285, 19.057], [0.978, 7.291, 14.484], [2.711, 8.604, 12.793], [7.155, 7.136, 12.798], [8.577, 10.473, 12.83], [0.72, 3.024, 14.072], [8.453, 10.117, 14.706], [0.308, 1.864, 16.923], [0.908, 10.439, 12.706], [2.654, 5.662, 14.823], [5.343, 7.104, 17.637], [9.788, 5.032, 12.152], [8.135, 4.142, 15.661], [1.136, 4.318, 12.577], [4.564, 9.28, 15.371]]}, "run_times": ["melt and quench of 2 cells with the learned potential PET-MAD, 64 runs (158 atoms): 2,094 to 6,253 s each on 4 vCPUs (AMD EPYC, Intel Xeon).", "r²SCAN relaxation, 127 runs (158 atoms): 86 to 1,004 s each on 16 vCPUs (AMD EPYC, Intel Xeon).", "HSE06 single point, 4 runs (158 atoms): 359 to 595 s each on 16 vCPUs (AMD EPYC, Intel Xeon)."]}